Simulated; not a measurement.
{"formula": "Rb2K3AgBr6", "space_group": "C2/m", "property": "relaxed structure and formation energy", "method": {"name": "r²SCAN+rVV10", "program": "dft"}, "notes": ["A learned potential took the relaxation's first steps, and DFT finished it. No distortion of lower symmetry was looked for, except any that an order of spins or orbitals brings, so the crystal may be unstable against one.", "The hull is built from a list of measured and predicted phases of these elements, in the same method. Most of those were relaxed by a learned potential and then loosely by DFT, which in a few left the potential's cell as it was.", "In our tests the cohesive energies of 22 transition metals missed by 0.4 eV per atom on average, and a compound carries its elements' errors in proportion.", "A label such as K1 counts that element's sites, in the structure's order.", "The formation energy is relative to bcc Rb, bcc K, fcc Ag and solid Br₂.", "Our list of phases has no other structure of this formula, so none was compared.", "r²SCAN+rVV10 puts Cu's and Ag's filled d levels too high, so such a compound's gap is typically 1 to 2 eV too narrow, and can close."], "structure": {"cell": {"a": 8.012, "b": 13.866, "c": 7.906, "beta": 109.48}, "sites": [["Rb", "4g", 0, 0.1672, 0], ["K", "2c", 0, 0, 0.5], ["K", "4h", 0, 0.3295, 0.5], ["Ag", "2b", 0, 0.5, 0], ["Br", "4i", 0.291, 0, 0.2292], ["Br", "8j", 0.2599, 0.155, 0.7488]], "relaxed_in": "r²SCAN+rVV10", "before_relaxation": {"source": "a calculated one from the Alexandria database", "space_group": "C2/m", "cell": {"a": 8.225, "b": 14.265, "c": 8.15, "beta": 108.17}, "sites": [["Rb", "4g", 0, 0.1727, 0], ["K", "2c", 0, 0, 0.5], ["K", "4h", 0, 0.334, 0.5], ["Ag", "2b", 0, 0.5, 0], ["Br", "4i", 0.302, 0, 0.2064], ["Br", "8j", 0.2428, 0.1619, 0.7329]]}}, "values": {"formation_energy_eV_per_atom": -1.684, "energy_above_hull_meV_per_atom": 46, "cohesive_energy_eV_per_atom": 3.06, "band_gap_eV": 3.41, "gap_is_direct": false, "least_direct_gap_eV": 3.48, "density_g_per_cm3": 3.51, "volume_Å3_per_atom": 34.5, "magnetic_order": "none", "dimensions_of_bonding": 3, "is_polar": false, "nearest_neighbours_Å": {"Ag–Br": 2.85, "K–Br": 3.18, "Rb–Br": 3.33}, "neighbours": {"Rb": "6 Br (2 at 3.33, 2 at 3.34 and 2 at 3.36 Å) [RbBr₆ octahedron, angles 80 to 96°]", "K1": "6 Br (4 at 3.18 and 2 at 3.65 Å) [KBr₆ octahedron, uneven bonds, angles 85 to 95°]", "K2": "6 Br (2 at 3.18, 2 at 3.25 and 2 at 3.37 Å) [KBr₆ octahedron, angles 80 to 94°]", "Ag": "6 Br (2 at 2.85 and 4 at 3.12 Å) [AgBr₆ octahedron]", "Br1": "1 Ag at 2.85 Å, 3 K (2 at 3.25 and 1 at 3.65 Å) and 2 Rb at 3.36 Å", "Br2": "1 Ag at 3.12 Å, 3 K (2 at 3.18 and 1 at 3.37 Å) and 2 Rb at 3.33 and 3.34 Å"}, "lowest_mixture_of_other_formulas": [{"formula": "KBr", "space_group": "Fm-3m", "share_of_atoms": 0.5, "formation_energy_eV_per_atom": -1.979, "structure_is_from": "the Materials Project"}, {"formula": "Rb2AgBr3", "space_group": "Pnma", "share_of_atoms": 0.5, "formation_energy_eV_per_atom": -1.481, "structure_is_from": "the Materials Project"}], "energy_above_that_mixture_meV_per_atom": 46}, "notes_on_the_results": {"notes": ["No moments survive from a start with parallel spins.", "The band gap is indirect, from the zone-boundary point k = (0, 0, 0.5) to Γ. The least direct gap lies at Γ. Here k is in the reciprocal axes of the conventional cell."], "on_the_method": {"known_error": "On compounds with a large volume per atom in our tests, it missed measured formation enthalpies by 0.06 eV per atom and volumes by 1.7% on average. Its competing phases and elements may have used any of our builds. Put on one zero, their energies agreed within 0.13 meV per atom in nine of ten, but about one magnetic run in fifty ended in another state."}}, "run_times": {"relaxation_and_ground_state": ["The learned potential PET-MAD, first guess at the structure, which DFT may not use (12 atoms): 8 s on 4 vCPUs (Intel Xeon).", "r²SCAN+rVV10 single point (12 atoms, 3×3×3 k-mesh, spin-polarised): 21 s on 4 vCPUs (Intel Xeon).", "r²SCAN+rVV10 single point (12 atoms, 96 k-points): 6 s on 16 vCPUs (AMD EPYC).", "r²SCAN+rVV10 relaxation (12 atoms, 3×3×3 k-mesh, 7 steps): 18 s on 16 vCPUs (Intel Xeon).", "r²SCAN+rVV10 single point with band energies, 2 runs (12 atoms, 3×3×3 k-mesh): 9 s (bands at 81 k-points) and 11 s (bands at 43 k-points) on 16 vCPUs (Intel Xeon).", "r²SCAN+rVV10 single point with band energies (12 atoms, 3×3×3 k-mesh, bands at 15 k-points): 15 s on 4 vCPUs (Intel Xeon).", "Together these used 15 vCPU-minutes."]}}